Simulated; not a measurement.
{"formula": "LiBr", "space_group": "Fm-3m", "property": "the elastic constants, and the bulk, shear and Young's moduli, in a hybrid", "method": {"name": "small strains in a hybrid, starting from the crystal as relaxed in r²SCAN0", "program": "dft", "run_in": "r²SCAN0", "as_run": ["The DFT code strained the relaxed crystal in r²SCAN0. Its stresses are corrected for a coarse k-mesh by runs of r²SCAN."], "in_general": "The crystal is strained slightly along each independent direction, in the hybrid that relaxed it and its own magnetic order. Each cell's atoms are relaxed on a coarse k-mesh, and r²SCAN's change of stress on a fine one corrects for that, except in a magnetic or correlated insulator, or where a strain nearly closes r²SCAN's gap. The moduli are Hill's means at 0 K. The DFT code relaxes the crystal and each strained cell's atoms, and gives the stresses. Our own scripts combine them and fit the constants."}, "notes": ["The DFT code strained the relaxed crystal in r²SCAN0. Its stresses are corrected for a coarse k-mesh by runs of r²SCAN."], "structure": {"cell": {"a": 5.465}, "sites": [["Li", "4a", 0, 0, 0], ["Br", "4b", 0.5, 0.5, 0.5]], "relaxed_in": "r²SCAN0", "starting_structure": "a measured one from the Crystallography Open Database"}, "values": {"bulk_modulus_in_GPa": 28, "shear_modulus_in_GPa": 19, "Young's_modulus_in_GPa": 46}, "notes_on_the_results": {"notes": ["Elastic constants in GPa (atoms relaxed under strains of about 1%): C₁₁ = 48.6, C₁₂ = 17.9, C₄₄ = 21.7.", "A polycrystal, by Hill's mean: bulk modulus 28.2 GPa, shear modulus 18.9 GPa, Young's modulus 46.3 GPa, Poisson's ratio 0.23.", "Held at the hybrid's lattice and not its own, and with its atoms relaxed, r²SCAN gives a bulk modulus of 28.9 GPa and a shear modulus of 19.1 GPa."]}, "run_times": {"this_calculation": ["r²SCAN relaxation in a fixed cell for the elastic constants, 3 runs (2 atoms, 432 k-points, 1 step): 2 to 4 s each on 4 vCPUs (AMD EPYC), summing to 9 s.", "r²SCAN0 relaxation in a fixed cell for the elastic constants, 2 runs (2 atoms, 4×4×4 k-mesh, 1 step): 3 to 5 s each on 16 vCPUs (AMD EPYC).", "r²SCAN single point for the elastic constants, 4 runs (2 atoms): from 1 s (4×4×4 k-mesh) to 2 s (432 k-points) on 4 vCPUs (AMD EPYC), summing to 6 s.", "Together these used 3.1 vCPU-minutes."]}}